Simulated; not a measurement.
{"formula": "AgGaSe2", "space_group": "I-42d", "property": "point defect", "of": {"defect": "Se vacancy"}, "method": {"name": "DD-RSH-CAM supercell at one k-point, with the atoms held where r²SCAN left them after a search in PBEsol, and corrected for its size", "program": "VASP 6.6.1, with our DFT code for the band gap and the permittivities, and pydefect 0.10.1 for the correction", "known_error": "Seven anion vacancies' levels were 0.2 eV from measured ones on average."}, "notes": ["Only the nearest neighbours are listed, so longer bonds may be left out.", "The remaining notes are on the crystal's structure and ground state.", "r²SCAN puts Cu's and Ag's filled d levels too high, so such a compound's gap is typically 0.6 to 1.1 eV too narrow, and can close."], "values": {"host_band_gap_eV": 1.86, "stable_charges": [2, 0, -1], "transition_levels": [{"charges": "+2/0", "above_valence_band_eV": 0.92, "below_conduction_band_eV": 0.94}, {"charges": "0/-1", "above_valence_band_eV": 1.7, "below_conduction_band_eV": 0.16}]}, "structure": {"cell": {"a": 6.016, "c": 10.995}, "sites": [["Ag", "4a", 0, 0, 0], ["Ga", "4b", 0, 0, 0.5], ["Se", "8d", 0.2823, 0.25, 0.125]], "relaxed_in": "r²SCAN", "starting_structure": "a measured one from the Crystallography Open Database"}, "ground_state": {"method": "r²SCAN", "program": "our DFT code", "energy_above_hull_meV_per_atom": 0, "magnetic_order": "none"}, "notes_on_the_results": {"notes": ["Charges from +2 to −2 were calculated, in a supercell of 48 atoms whose images lie 11.0 Å apart. There, at one mean-value k-point, away from Γ, VASP relaxed 13 defect structures with PBEsol, and then, with r²SCAN, the best at each charge that the defect held. A relaxation stops, often at its first step in the second functional, once it is predicted to gain under 4 meV more in the first or 8 meV in the second, and that gain is counted. One that runs out of steps may have up to 50 meV left. The size correction (after Kumagai and Oba) uses a static permittivity of 10.6.", "VASP then ran DD-RSH-CAM on five of the defect's structures and on the perfect cell, with the atoms held. Those are the states that were stable in r²SCAN or might become so, and the hybrid hasn't tested any other charge. The valence-band top is the perfect cell's highest level, moved by r²SCAN's step from its k-point to the true top, and the gap of 1.9 eV is DD-RSH-CAM's by our DFT code. DD-RSH-CAM's share of exact exchange falls from 100% at short range to 13% at long range, which is the inverse of the crystal's electronic permittivity, and is half way between at 0.4 Å.", "As the Fermi level rises through the gap, the defect's charge goes from +2 to 0, then −1. (+2/0) lies 0.92 eV above the valence-band top and 0.94 eV below the conduction-band bottom. It takes more than one electron at once (negative U), and there the charge +1 lies 0.78 eV higher. (0/−1) lies 1.70 eV above the valence-band top and 0.16 eV below the conduction-band bottom.", "Counting from the valence-band top, the study from r²SCAN's energies, in HSE06's gap of 1.4 eV, has (+2/0) at 0.56 eV; (0/−1) at 0.98 eV. That puts (+2/0) 0.84 eV and (0/−1) 0.42 eV below HSE06's conduction-band bottom.", "At a charge of +2, its 2 nearest Ga (at first 2.42 Å away) move about 0.85 Å outwards, and its 2 nearest Ag (at first 2.65 Å away) move about 0.65 Å outwards. At a charge of 0, its 2 nearest Ga (at first 2.42 Å away) move about 0.5 Å inwards, and its 2 nearest Ag (at first 2.65 Å away) move about 0.65 Å outwards. At a charge of −1, with one unpaired electron and 59% of the atoms' spin on two Ga and two Se, one Ag atom nearby moves 1.4 Å towards the site, and then has 2 Ga at 2.69 to 2.85 Å, 2 Ag at 2.73 to 3.50 Å and 2 Se at 2.82 to 3.04 Å, while one other Ag atom moves 1.4 Å towards the site."]}, "run_times": {"this_property": ["Our DFT code, r²SCAN DFPT permittivity and Born charges with their ground state (8 atoms, 5×5×5 k-mesh, 5×5×5 k-mesh for the density and further k-points of its own for the field's response): 75 s on 4 vCPUs (Intel Xeon 6975P-C).", "Our DFT code, RPA@r²SCAN dielectric matrix at one q-point with its ground state (8 atoms, 4 k-points, 830 empty bands, 150 eV screening cutoff): 22 s on 16 vCPUs (AMD EPYC).", "Our DFT code, DD-RSH-CAM single point (8 atoms, 75 k-points): 48 s on 16 vCPUs (AMD EPYC).", "Our DFT code, DD-RSH-CAM's screened stand-in single point with band energies (8 atoms, 75 k-points, bands at 2 k-points): 63 s on 16 vCPUs (Intel Xeon).", "Our DFT code, r²SCAN single point (8 atoms, 75 k-points): 5 s on 4 vCPUs (Intel Xeon 6975P-C).", "Our DFT code, HSE06 single point with band energies (8 atoms, 75 k-points, bands at 2 k-points): 47 s on 16 vCPUs (AMD EPYC).", "Our DFT code, r²SCAN single point with band energies (8 atoms, 5×5×5 k-mesh, bands at 4 k-points): 12 s on 4 vCPUs (AMD EPYC).", "Our DFT code, r²SCAN DFPT Γ-point phonons, permittivity and Born charges with their ground state (8 atoms, 5×5×5 k-mesh, 5×5×5 k-mesh for the density and further k-points of its own for the field's response): 45 s on 16 vCPUs (AMD EPYC).", "pydefect, finite-size charge corrections, 22 runs: 2 to 3 s each on 4 vCPUs (AMD EPYC), summing to 47 s.", "Its runs, timed or not, include those on the perfect crystal, and the semilocal search for the defect's structures."]}}